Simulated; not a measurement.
{"formula": "C8H4Cl2S8", "space_group": "C2/m", "property": "orbital make-up of the electronic states", "method": {"name": "r²SCAN+rVV10, with Löwdin's projections of the states", "program": "our DFT code", "known_error": "In our tests on 61 crystals, our DFT code and VASP agreed within 0.05 eV on a centre and 1 point on a share nine times in ten, but another choice of orbitals often changes a share by 10 to 60% of itself, and typically moves a centre by 0.1 eV, or by 0.3 for an early metal's d and 0.7 for a metal's p."}, "notes": ["Our DFT code projects the states on free atoms' orbitals, made orthogonal by Löwdin's method, and our own script averages over energy, so counts and shares are approximate.", "A shell's centre is the mean energy of the middle 80% of its filled states, over all its element's atoms, and its marks are the means around their 10% and 90% points. Its count includes its share of the bonds, so a formally empty shell has one too.", "Energies are from the Fermi level, and states are counted down to −12 eV, or −17 for C 2p, S 3p and Cl 3p. A shell may have gaps between its marks, so its centre is a mean and needn't be a level. Weight in a distant band can pull a mark far out, and the centre too.", "Densities of states are of both spins, and are converged to about 5%, except beside narrow peaks and in dips. Those at the Fermi level are averaged over about 0.1 eV, so beside a steep edge they take in its tail.", "The rest of the states lies in shells that aren't named, such as most elements' outer s, or in no orbital, as between the atoms."], "caution": "The crystal's structure or ground state is in some doubt; see the notes after the results.", "values": {"filled_shells": {"C 2p": {"electrons_per_atom": 3.0, "centre_eV": null, "lower_mark_eV": null, "upper_mark_eV": -3.1}, "H 1s": {"electrons_per_atom": 0.6, "centre_eV": -6.67, "lower_mark_eV": -10.5, "upper_mark_eV": -3.1}, "S 3p": {"electrons_per_atom": 3.8, "centre_eV": null, "lower_mark_eV": null, "upper_mark_eV": -1.6}, "Cl 3p": {"electrons_per_atom": 5.6, "centre_eV": -1.48, "lower_mark_eV": -2.9, "upper_mark_eV": -1.0}}, "states_at_the_fermi_level_per_eV_per_atom": 0.075, "mean_states_per_eV_per_atom_in_ranges_from_the_fermi_level": {"−1.5 to 0 eV": 0.32, "−0.3 to 0 eV": 0.11, "0 to 0.3 eV": 0.1, "0 to 1.5 eV": 0.061}, "shares_at_the_fermi_level_percent": {"S 3p": 59, "C 2p": 31, "Cl 3p": 6, "H 1s": 2, "the rest": 3}, "states_at_the_fermi_level_per_eV_per_atom_of_its_element": {"C 2p": 0.063, "H 1s": 0.008, "S 3p": 0.12, "Cl 3p": 0.049}}, "structure": {"cell": {"a": 14.411, "b": 8.146, "c": 11.862, "beta": 103.87}, "sites": [["C", "4i", 0.0248, 0, 0.3065], ["C", "4i", 0.0846, 0, 0.4178], ["C", "4i", 0.1846, 0, 0.09], ["C", "4i", 0.3319, 0, 0.778], ["C", "8j", 0.076, 0.0852, 0.8898], ["C", "8j", 0.1945, 0.0849, 0.6072], ["H", "4i", 0.1659, 0, 0.1739], ["H", "4i", 0.263, 0, 0.1059], ["H", "4i", 0.3539, 0, 0.8728], ["H", "4i", 0.396, 0, 0.7442], ["S", "8j", 0.0133, 0.1813, 0.7661], ["S", "8j", 0.1381, 0.1862, 1.0116], ["S", "8j", 0.1235, 0.1813, 0.4894], ["S", "8j", 0.2373, 0.3159, 0.2721], ["Cl", "4i", 0.3265, 0, 0.3909], ["Cl", "4i", 0.427, 0, 0.1127]], "relaxed_in": "r²SCAN+rVV10", "starting_structure": "a measured one from the Crystallography Open Database"}, "ground_state": {"method": "r²SCAN+rVV10", "program": "our DFT code", "energy_above_hull_meV_per_atom": 257, "magnetic_order": "none"}, "notes_on_the_results": {"notes": ["Part of C 2p lies far down, among the s bands, which pull its lower mark down to −13.4 eV, and can pull its centre too, which comes out at −7.20 eV, so neither is given as a value.", "Part of S 3p lies far down, among the s bands, which pull its lower mark down to −9.6 eV, and can pull its centre too, which comes out at −4.99 eV, so neither is given as a value.", "Within 1.5 eV of the Fermi level the density of states, per eV and atom and averaged over about 0.1 eV, is highest (0.69) at −1.40 eV. It stays above half of that from −2.03 to −0.93 eV, which reaches beyond those 1.5 eV. Within 1.5 eV of the Fermi level it is lowest (0.000) at the upper end of that range.", "The remaining notes are on the crystal's structure and ground state.", "The crystal's relaxation moved far from the starting structure.", "Its volume ends 9% smaller and its cell's b ends 8% shorter than in the measured structure from which it began. The calculation leaves out thermal and zero-point expansion.", "The ground state's Fermi level lies about 0.9 eV below a gap of about 1.2 eV, with 4 holes between them for every 44 atoms."]}, "run_times": {"this_property": ["Our DFT code, r²SCAN+rVV10 single point with density of states (44 atoms, 75 k-points, 600-point k-mesh for the density of states): 3.0 min on 16 vCPUs (Intel Xeon)."]}}